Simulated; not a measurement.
{"formula": "V2O5", "space_group": "Pnma", "property": "dielectric response", "method": {"name": "r²SCAN perturbation theory, at 0 K", "program": "dft"}, "notes": ["The indices and the reflectance, at normal incidence, hold well below the gap and above the vibrations, and the polarisability is by Clausius and Mossotti's relation. A single permittivity is a mean over directions, and the single index and the reflectance follow from the mean electronic permittivity. The principal indices are listed lowest first, and the birefringence is their spread.", "Tensors have x along a and y in the plane of a and b, and a Born tensor is that of the atom at its site's listed position, with a row for each direction of the field. An element's sites are numbered in the structure's order.", "The listed frequencies are harmonic, at Γ and transverse, with each degenerate set given once. Stability away from Γ wasn't calculated.", "The remaining notes are on the crystal's structure and ground state.", "A crystal with this formula and space group has been made, but this one began from another, predicted structure, and needn't have the same arrangement of atoms.", "The gap in r²SCAN is typically 20 to 30% too narrow, by our tests."], "caution": "Some of these results are doubtful; see the notes after them.", "values": {"static_permittivity": 20.9, "electronic_permittivity": 5.0, "ionic_permittivity": 15.9, "refractive_index": 2.24, "principal_refractive_indices": [2.039, 2.141, 2.504], "birefringence": 0.465, "reflectance_below_the_gap": 0.146, "electronic_polarisability_Å3_per_formula_unit": 13.2, "static_permittivity_tensor": [[15.3, 0, 0], [0, 33.5, 0], [0, 0, 14.0]], "electronic_permittivity_tensor": [[4.16, 0, 0], [0, 6.27, 0], [0, 0, 4.58]], "born_charges_e": [{"site": "V1", "mean": 5.31, "tensor": [[4.56, 0, 0.06], [0, 6.44, 0], [-1.34, 0, 4.94]]}, {"site": "V2", "mean": 6.26, "tensor": [[4.65, 0, -2.92], [0, 8.54, 0], [-1.35, 0, 5.57]]}, {"site": "O1", "mean": -1.14, "tensor": [[-2.19, 0, -0.19], [0, -0.64, 0], [0.25, 0, -0.6]]}, {"site": "O2", "mean": -2.62, "tensor": [[-2.31, 0, 2.63], [0, -0.97, 0], [2.35, 0, -4.6]]}, {"site": "O3", "mean": -2.09, "tensor": [[-3.12, 0, 2.49], [0, -1.03, 0], [1.3, 0, -2.12]]}, {"site": "O4", "mean": -2.85, "tensor": [[-0.8, 0.35, -0.32], [0.7, -6.17, 1.6], [-0.14, 2.11, -1.59]]}], "infrared_active_frequencies_cm-1": [103, 126, 135, 136, 173, 219, 228, 237, 258, 265, 267, 289, 328, 359, 363, 385, 390, 406, 445, 453, 475, 494, 685, 730, 734, 920, 925, 933, 973, 1023, 1074], "permittivity_that_each_adds": [0.28, 0.28, 1.54, 0.0, 1.19, 0.36, 0.18, 0.0, 0.12, 2.47, 0.08, 1.18, 1.96, 0.0, 0.21, 0.52, 0.05, 2.13, 0.13, 0.85, 0.12, 0.03, 0.64, 0.97, 0.46, 0.0, 0.06, 0.01, 0.05, 0.04, 0.0], "other_optical_frequencies_cm-1": [54, 58, 67, 79, 96, 110, 112, 114, 118, 139, 140, 152, 176, 184, 222, 234, 255, 259, 268, 277, 278, 278, 311, 313, 318, 329, 344, 348, 353, 356, 383, 390, 408, 413, 417, 423, 425, 444, 527, 672, 730, 734, 746, 766, 782, 856, 946, 962, 1013, 1084], "highest_polar_longitudinal_frequency_cm-1": 1079}, "measured": ["Measured on V2O5 (Pmmn): electronic permittivity 4.", "Measured on V2O5 (layered V2O5 (PDF 41-1426), Pmmn): highest zone-centre phonon 996 cm⁻¹ (powder, operando Raman spectroscopy).", "Measured on V2O5 (Pmmn): highest zone-centre phonon 992 cm⁻¹ (Raman spectroscopy).", "Measured on V2O5 (Pmmn): refractive index 2.42.", "Measured on V2O5 (Pmmn): static permittivity 13.84."], "structure": {"cell": {"a": 7.952, "b": 6.455, "c": 7.514}, "sites": [["V", "4c", 0.1193, 0.25, 0.1185], ["V", "4c", 0.3257, 0.25, 0.7349], ["O", "4c", 0.1394, 0.25, 0.6637], ["O", "4c", 0.2889, 0.25, 0.9782], ["O", "4c", 0.4464, 0.25, 0.5112], ["O", "8d", 0.1229, 0.0314, 0.2475]], "relaxed_in": "r²SCAN", "starting_structure": "a calculated one from the Materials Project"}, "ground_state": {"method": "r²SCAN", "program": "dft", "energy_above_hull_meV_per_atom": 19, "magnetic_order": "none"}, "notes_on_the_results": {"notes": ["The k-mesh may be coarse for the vibrations. It wasn't refined further, since a small error in their forces would change the static permittivity by under 4%.", "Of the 15.9 that the ions add to the mean permittivity, 2.47 comes from the vibration at 265 cm⁻¹ (kinetic energy 85% O and 15% V), 2.13 from that at 406 cm⁻¹ (75% O and 25% V) and 1.96 from that at 328 cm⁻¹ (73% O and 27% V). The lowest vibration that adds 0.1 or more is at 103 cm⁻¹ (54% V and 46% O), and adds 0.28. The polar vibrations' mean frequency, weighted by what each adds and taken over inverse squares, is 239 cm⁻¹.", "The lowest optical vibration's kinetic energy is 63% O and 37% V, and the highest one's 76% O and 24% V.", "The structure's symmetry forbids piezoelectricity.", "The remaining notes are on the crystal's structure and ground state.", "The crystal lies 19 meV per atom above another structure of this formula, one from our own calculations in space group P4/n.", "Another structure of this formula, a measured one (COD 2020756) in space group Pmmn, lies 7 meV per atom below the crystal."], "on_the_method": {"known_error": "In our tests against measurements, in r²SCAN, electronic permittivities over 5, in transition metals' compounds, were typically 16% too high (12 crystals), and static ones from 20 to 40 were 16% off (20, mostly measured at room temperature)."}}, "run_times": {"this_property": ["r²SCAN DFPT Γ-point phonons, permittivity and Born charges with their ground state (28 atoms, 48 k-points, further k-points of its own for the field's response): 2.2 min on 16 vCPUs (Intel Xeon)."]}}